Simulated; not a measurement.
{"formula": "ScTiCu4GaAl", "space_group": "P4/mmm", "property": "orbital make-up of the electronic states", "method": {"name": "r²SCAN, with Löwdin's projections of the states", "program": "our DFT code", "known_error": "In our tests on 61 crystals, our DFT code and VASP agreed within 0.05 eV on a centre and 1 point on a share nine times in ten, but another choice of orbitals often changes a share by 10 to 60% of itself, and typically moves a centre by 0.1 eV, or by 0.3 for an early metal's d and 0.7 for a metal's p."}, "notes": ["Our DFT code projects the states on free atoms' orbitals, made orthogonal by Löwdin's method, and our own script averages over energy, so counts and shares are approximate.", "A shell's centre is the mean energy of the middle 80% of its filled states, over all its element's atoms, and its marks are the means around their 10% and 90% points. Its count includes its share of the bonds, so a formally empty shell has one too.", "Energies are from the Fermi level, and states are counted down to −12 eV, or −17 for Sc 3d, Ti 3d, Ga 4s, Ga 4p and Al 3p. A shell may have gaps between its marks, so its centre is a mean and needn't be a level. Weight in a distant band can pull a mark far out, and the centre too.", "Densities of states are of both spins, and are converged to about 5%, except beside narrow peaks and in dips. Those at the Fermi level are averaged over about 0.1 eV, so beside a steep edge they take in its tail.", "The rest of the states lies in shells that aren't named, such as most elements' outer s, or in no orbital, as between the atoms. Most metals' empty p shells aren't projected on, so their neighbours' counts and shares take in part of that weight.", "The d shell of Sc is wide enough to take in part of the neighbours' states, so its weight in the filled states and at the Fermi level can be too high."], "values": {"filled_shells": {"Sc 3d": {"electrons_per_atom": 2.1, "centre_eV": -2.43, "lower_mark_eV": -5.9, "upper_mark_eV": -0.4}, "Ti 3d": {"electrons_per_atom": 3.1, "centre_eV": -2.29, "lower_mark_eV": -5.2, "upper_mark_eV": -0.5}, "Cu 3d": {"electrons_per_atom": 9.7, "centre_eV": -3.77, "lower_mark_eV": -4.6, "upper_mark_eV": -2.8}, "Ga 4s": {"electrons_per_atom": 1.3, "centre_eV": -7.24, "lower_mark_eV": -9.1, "upper_mark_eV": -2.8}, "Ga 4p": {"electrons_per_atom": 2.9, "centre_eV": -3.25, "lower_mark_eV": -6.1, "upper_mark_eV": -0.9}, "Al 3p": {"electrons_per_atom": 2.9, "centre_eV": -3.53, "lower_mark_eV": -6.3, "upper_mark_eV": -0.9}}, "states_at_the_fermi_level_per_eV_per_atom": 0.25, "mean_states_per_eV_per_atom_in_ranges_from_the_fermi_level": {"−1.5 to 0 eV": 0.43, "−0.3 to 0 eV": 0.25, "0 to 0.3 eV": 0.29, "0 to 1.5 eV": 0.57}, "shares_at_the_fermi_level_percent": {"Ti 3d": 32, "Sc 3d": 22, "Cu 3d": 13, "Al 3p": 9, "Ga 4p": 8, "Ga 4s": 1, "the rest": 15}, "states_at_the_fermi_level_per_eV_per_atom_of_its_element": {"Sc 3d": 0.44, "Ti 3d": 0.65, "Cu 3d": 0.063, "Ga 4s": 0.013, "Ga 4p": 0.16, "Al 3p": 0.18}}, "structure": {"cell": {"a": 4.268, "c": 6.097}, "sites": [["Sc", "1a", 0, 0, 0], ["Ti", "1d", 0.5, 0.5, 0.5], ["Cu", "4i", 0, 0.5, 0.2637], ["Ga", "1c", 0.5, 0.5, 0], ["Al", "1b", 0, 0, 0.5]], "relaxed_in": "r²SCAN", "starting_structure": "a calculated one from the Open Quantum Materials Database"}, "ground_state": {"method": "r²SCAN", "program": "our DFT code", "energy_above_hull_meV_per_atom": 7, "magnetic_order": "none"}, "notes_on_the_results": {"notes": ["Within 1.5 eV of the Fermi level the density of states, per eV and atom and averaged over about 0.1 eV, is highest (0.99) at +1.05 eV. Within 1.5 eV of the Fermi level it is lowest (0.25) at −0.05 eV."]}, "run_times": {"this_property": ["Our DFT code, r²SCAN single point with density of states (8 atoms, 384 k-points, 2,475-point k-mesh for the density of states): 35 s on 4 vCPUs (AMD EPYC)."]}}